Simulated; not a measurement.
{"formula": "YZrNi10", "space_group": "Pmmm", "property": "Bader charges", "method": {"name": "r²SCAN, with Bader's analysis of the density", "program": "our DFT code", "known_error": "In our tests on over 100 crystals, our DFT code's and VASP's mean charges of an element differed by 0.01 e in the median, and by about 0.3 e at most, in perchlorates, where our DFT code's match a calculation with all the electrons."}, "notes": ["Sites are numbered by element in the order of the structure's list, and are given only where an element's atoms differ by 0.05 e or more.", "A Bader charge is not an oxidation state: in a salt it's usually smaller, and in an alloy it also counts how the atoms share the space.", "Our own script averages the atoms' charges, and gives any maximum of the density on a bond between two like atoms of a non-metal or metalloid to those atoms.", "Electrons between the atoms, as in an electride, count as an atom's unless the density has a maximum there."], "caution": "The crystal's structure or ground state is in some doubt; see the notes after the results.", "values": {"mean_charges_e": {"Y": 1.73, "Zr": 1.77, "Ni": -0.35}, "charges_of_unlike_sites_e": {"Ni1": -0.3, "Ni2": -0.35, "Ni3": -0.38, "Ni4": -0.39, "Ni5": -0.33}, "mean_basin_volumes_Å3": {"Y": 14.0, "Zr": 13.6, "Ni": 12.7}}, "structure": {"cell": {"a": 3.916, "b": 4.767, "c": 8.269}, "sites": [["Y", "1a", 0, 0, 0], ["Zr", "1g", 0, 0.5, 0.5], ["Ni", "1d", 0.5, 0, 0.5], ["Ni", "1f", 0.5, 0.5, 0], ["Ni", "2q", 0, 0, 0.3399], ["Ni", "2r", 0, 0.5, 0.175], ["Ni", "4v", 0.5, 0.2533, 0.2559]], "relaxed_in": "r²SCAN", "starting_structure": "a calculated one, made by putting other elements into a structure from the Materials Project or the Crystallography Open Database and relaxing it with the learned potential PET-OMat"}, "ground_state": {"method": "r²SCAN", "program": "our DFT code", "energy_above_hull_meV_per_atom": 15, "magnetic_order": "ferromagnetic"}, "notes_on_the_results": {"notes": ["The remaining notes are on the crystal's structure and ground state.", "DFT often gives a metal weak moments that the real one lacks, so this one's may not be real."]}, "run_times": {"this_property": ["Our DFT code, r²SCAN single point with Bader charges (12 atoms, 576 k-points, spin-polarised): 51 s on 16 vCPUs (AMD EPYC)."]}}